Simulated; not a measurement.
{"formula": "Fe13Ti7O30", "space_group": "P1", "property": "band gap", "method": {"name": "HSE06, without phonons or spin–orbit coupling", "program": "dft", "known_error": "In our tests on 44 magnetic insulators of 3d metals, HSE06 missed the measured gap, mostly an edge of absorption, by 0.7 eV on average, and was usually too wide."}, "notes": ["The least direct gap is taken within one spin.", "Coordinates of k are in the reciprocal axes of the conventional cell.", "The remaining notes are on the crystal's structure and ground state.", "r²SCAN+U can choose the wrong magnetic order, or give one to a crystal that really has none."], "structure": {"cell": {"a": 5.089, "b": 5.484, "c": 21.198, "alpha": 93.97, "beta": 90.04, "gamma": 117.63}, "sites": [["Fe", "1a", 0, 0, 0], ["Fe", "1a", -0.0089, 0.9932, 0.1416], ["Fe", "1a", 0.0829, 0.1921, 0.4433], ["Fe", "1a", 0.0914, 0.1955, 0.3012], ["Fe", "1a", 0.2009, 0.4022, 0.7423], ["Fe", "1a", 0.2886, 0.5914, 0.0452], ["Fe", "1a", 0.3927, 0.7841, 0.3449], ["Fe", "1a", 0.5018, -0.0102, 0.6453], ["Fe", "1a", 0.5844, 0.1955, 0.9434], ["Fe", "1a", 0.7029, 0.3918, 0.2438], ["Fe", "1a", 0.7961, 0.591, 0.5459], ["Fe", "1a", 0.8987, 0.7979, 0.8411], ["Fe", "1a", 0.8966, 0.8076, 0.6983], ["Ti", "1a", 0.1991, 0.4039, 0.5994], ["Ti", "1a", 0.2995, 0.6113, 0.906], ["Ti", "1a", 0.4031, 0.8093, 0.2065], ["Ti", "1a", 0.5027, 0.0007, 0.5011], ["Ti", "1a", 0.6065, 0.2109, 0.8026], ["Ti", "1a", 0.6957, 0.4068, 0.102], ["Ti", "1a", 0.7944, 0.6049, 0.4014], ["O", "1a", -0.0063, 0.6519, 0.1794], ["O", "1a", 0.0228, 0.7517, 0.0613], ["O", "1a", 0.0325, 0.3605, 0.9576], ["O", "1a", 0.0513, 0.5001, 0.8237], ["O", "1a", 0.1472, 0.8908, 0.916], ["O", "1a", 0.16, 0.6397, 0.6837], ["O", "1a", 0.1933, 0.0484, 0.7837], ["O", "1a", 0.2096, 0.1688, 0.6619], ["O", "1a", 0.2506, 0.7553, 0.5588], ["O", "1a", 0.2573, 0.8873, 0.4265], ["O", "1a", 0.3112, 0.2709, 0.5282], ["O", "1a", 0.3669, 0.013, 0.281], ["O", "1a", 0.3954, 0.4428, 0.382], ["O", "1a", 0.4201, 0.5573, 0.2576], ["O", "1a", 0.4232, 0.161, 0.1566], ["O", "1a", 0.4603, 0.3131, 0.0293], ["O", "1a", 0.541, 0.6972, 0.124], ["O", "1a", 0.5408, 0.8167, 0.9805], ["O", "1a", 0.5531, 0.4554, 0.8786], ["O", "1a", 0.6309, 0.5631, 0.7602], ["O", "1a", 0.6323, 0.9647, 0.8565], ["O", "1a", 0.6419, 0.6734, 0.6253], ["O", "1a", 0.7323, 0.8322, 0.4822], ["O", "1a", 0.7493, 0.1104, 0.7307], ["O", "1a", 0.7968, 0.3639, 0.462], ["O", "1a", 0.7859, 0.225, 0.5826], ["O", "1a", 0.8199, 0.9497, 0.3632], ["O", "1a", 0.8357, 0.0873, 0.2165], ["O", "1a", 0.9456, 0.2443, 0.084], ["O", "1a", 0.9446, 0.5089, 0.3302]], "relaxed_in": "r²SCAN+U (U = 2.5 eV on Fe and 1.4 eV on Ti)", "starting_structure": "a calculated one from the Materials Project"}, "values": {"band_gap_eV": 1.22, "gap_type": "between opposite spins", "valence_top_at": "zone-boundary point k = (0, 0.5, 0)", "conduction_bottom_at": "zone-boundary point k = (0.5, −0.5, 0)", "least_direct_gap_eV": 1.26, "least_direct_gap_at": "zone-boundary point k = (0.5, −0.5, 0.5)", "sizes_of_the_largest_moments_within_atomic_spheres_μB": {"Fe": 3.95, "O": 0.15}}, "ground_state": {"method": "r²SCAN+U", "program": "dft", "energy_above_hull_meV_per_atom": 28, "band_gap_eV": 0.78, "magnetic_order": "ferrimagnetic"}, "notes_on_the_results": {"notes": ["The valence top is in the majority spin, and the conduction bottom in the other."]}, "run_times": {"this_property": ["HSE06 single point with band energies, 2 runs (50 atoms, 16 k-points, bands at 5 k-points, spin-polarised): 7.9 to 8.7 min each on 32 vCPUs (Intel Xeon).", "PBEsol+U single point, 2 runs (50 atoms, 9 k-points, spin-polarised): 24 to 45 s each on 16 vCPUs (Intel Xeon).", "PBEsol+U search for the lowest filling of the orbitals (50 atoms, 9 k-points, spin-polarised, light settings): 9.7 min on 16 vCPUs (Intel Xeon).", "Together these used 12 vCPU-hours."]}}